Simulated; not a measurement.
{"formula": "FeGeP6", "space_group": "C2/m", "property": "optical response and colour of a metal", "method": {"name": "r²SCAN", "program": "dft", "known_error": "In our tests on 21 metals, its reflectance near 633 nm missed the measured one by 4 percentage points in the median, but by 19 to 28 in copper, TiN and AuAl₂, and in an earlier test by 38 in VN."}, "notes": ["The spectrum is that of independent particles, without local fields or spin–orbit coupling. The free electrons' damping isn't calculated, but taken as 0.1 eV. The transitions between bands are smeared by 0.1 eV, and their lifetimes, which would smooth peaks and dips, are left out.", "A reflectance is a flat surface's at normal incidence, and the colour is that of its mirror reflection in daylight. They and ε are means over polarisations. The film is free-standing and has that mean ε, and the sunlight is AM1.5G. The sphere is far smaller than the wavelength, and a value for a range is a mean over photon energy.", "The remaining notes are on the crystal's structure and ground state.", "r²SCAN puts the magnetic metals Cr, Fe and Co too low in energy beside many of their compounds, so one that has been made can seem unstable, most of all where that element is among its competing phases."], "caution": "Some of these results are doubtful; see the notes after them.", "values": {"unscreened_plasma_energy_of_free_electrons_eV": null, "polarisation_of_plasmon_and_onset": "none, as they are those of the mean ε", "lowest_plasmon_eV": null, "interband_onset_eV": null, "reflectance_percent": {"450 nm": 48, "550 nm": 45, "633 nm": 45, "650 nm": 45}, "permittivity_at_633_nm": {"ε1": 21, "ε2": 12}, "interband_ε2": {"0.5 eV": 4.3, "0.75 eV": 3.9, "1 eV": 8.4, "1.25 eV": 8.2, "1.5 eV": 9.1, "2 eV": 13, "3 eV": 21, "5 eV": 17}, "colour_CIELAB": {"L*": 73, "a*": 1, "b*": -3, "C*": 3}, "sunlight_absorbed_by_an_opaque_piece_percent": 55, "daylight_through_a_10_nm_film_percent": 25, "width_of_hyperbolic_range_eV": 0.0, "absorption_of_a_small_sphere_in_water_um2_per_um3": {"400 to 700 nm": 5.4, "700 to 1350 nm": 1.9}, "mean_interband_ε2_from_800_to_2500_nm": 6.8}, "structure": {"cell": {"a": 11.237, "b": 8.006, "c": 7.991, "beta": 134.41}, "sites": [["Fe", "4e", 0.25, 0.25, 0], ["Ge", "4f", 0.25, 0.25, 0.5], ["P", "4i", 0.1307, 0, 0.2591], ["P", "4i", 0.1571, 0, 0.0122], ["P", "8j", 0.0215, 0.3622, 0.8794], ["P", "8j", 0.1354, 0.1441, 0.6562]], "relaxed_in": "r²SCAN", "starting_structure": "a calculated one from the Alexandria database"}, "ground_state": {"method": "r²SCAN", "program": "dft", "energy_above_hull_meV_per_atom": 100, "magnetic_order": "none"}, "notes_on_the_results": {"notes": ["In this method it is a semimetal, whose few free carriers depend on how the Fermi level is smeared. Their plasma energy comes out about 1.1 eV (1.4 along b, 1.0 at 65° from c and 0.8 at 20° from a), which is too rough to count as a value, and the plasmon gets none either.", "Up to 8 eV, the mean ε₂ of the transitions between bands has a local peak of 24 at 3.7 eV. It is already over 1 at 0.3 eV, the lowest energy that is looked at, so no onset is given.", "The absorption of a small sphere of it in water has no strong, clear peak between 0.5 and 5 eV, but rises to 32 μm² per μm³ by 5 eV. The sphere's plasmon needs ε₁ near −3.5 and a small ε₂.", "From 4.24 eV to 4.62 eV, ε₁ is negative for one polarisation and positive for another, and that is the widest of several such stretches. But to count as hyperbolic it has to be larger in size than ε₂ in both, and no such range is 0.05 eV wide. Within that stretch it comes nearest at 4.44 eV, where ε is −1.6 + 20i nearly perpendicular to the ab plane and 1.7 + 21i at 8° from a."]}, "run_times": {"this_property": ["r²SCAN single point with independent-particle optics (16 atoms, 256 k-points, 148 bands, k·p interpolation between the k-points): 75 s on 16 vCPUs (Intel Xeon)."]}}